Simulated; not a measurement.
{"formula": "K3Bi", "space_group": "Fm-3m", "property": "orbital make-up of the electronic states", "method": {"name": "r²SCAN+rVV10, with Löwdin's projections of the states", "program": "our DFT code", "known_error": "In our tests on 61 crystals, our DFT code and VASP agreed within 0.05 eV on a centre and 1 point on a share nine times in ten, but another choice of orbitals often changes a share by 10 to 60% of itself, and typically moves a centre by 0.1 eV, or by 0.3 for an early metal's d and 0.7 for a metal's p."}, "notes": ["Our DFT code projects the states on free atoms' orbitals, made orthogonal by Löwdin's method, and our own script averages over energy, so counts and shares are approximate.", "A shell's centre is the mean energy of the middle 80% of its filled states, over all its element's atoms, and its marks are the means around their 10% and 90% points. Its count includes its share of the bonds, so a formally empty shell has one too.", "Energies are from the valence-band top, and states are counted down to −17 eV. A shell may have gaps between its marks, so its centre is a mean and needn't be a level. Weight in a distant band can pull a mark far out, and the centre too.", "The shares of the highest filled and the lowest empty state are means over any states that are degenerate with them. Those within 0.3 eV can differ, since a flatter band nearby can outweigh that state.", "These states are calculated without spin–orbit coupling, which would split Bi 6p, and could mix or swap the make-up of the band edges.", "The remaining notes are on the crystal's structure and ground state.", "The ground state's two gaps alone don't show whether spin–orbit coupling has inverted the bands.", "Without spin–orbit coupling, the gap in r²SCAN+rVV10 of a compound of Pb, Bi or Po can be far wider than the real one, as it is in PbTe and Bi₂Te₃.", "With spin–orbit coupling a gap in r²SCAN+rVV10 is usually too narrow, unless the bands are inverted, so it needn't be nearer the real one than the gap without."], "caution": "Some of these results are doubtful; see the notes after them.", "structure": {"cell": {"a": 8.528}, "sites": [["K", "4a", 0, 0, 0], ["K", "8c", 0.25, 0.25, 0.25], ["Bi", "4b", 0.5, 0.5, 0.5]], "relaxed_in": "r²SCAN+rVV10", "starting_structure": "a calculated one from the Materials Project"}, "values": {"filled_shells": {"K 3p": {"electrons_per_atom": 6.0, "centre_eV": -14.91, "lower_mark_eV": -15.6, "upper_mark_eV": -14.6}, "Bi 6s": {"electrons_per_atom": 1.8, "centre_eV": -8.95, "lower_mark_eV": -9.0, "upper_mark_eV": -8.9}, "Bi 6p": {"electrons_per_atom": 4.7, "centre_eV": -0.36, "lower_mark_eV": -1.0, "upper_mark_eV": -0.1}}, "shares_within_0.3_eV_of_the_valence_band_top_percent": {"Bi 6p": 91, "the rest": 9}, "shares_within_0.3_eV_of_the_conduction_band_bottom_percent": {"Bi 6s": 21, "Bi 6p": 12, "the rest": 67}, "shares_of_the_highest_filled_state_percent": {"Bi 6p": 93, "the rest": 7}, "shares_of_the_lowest_empty_state_percent": {"Bi 6s": 24, "the rest": 76}}, "ground_state": {"method": "r²SCAN+rVV10", "program": "our DFT code", "energy_above_hull_meV_per_atom": 0, "magnetic_order": "none"}, "notes_on_the_results": {"notes": ["The highest energy at which K 3p holds most of the states is −14.53 eV, and the next band begins 5.45 eV above that.", "At the conduction-band bottom the band is so light that few k-points lie near it, so the shares within 0.3 eV of it may be off by 10 points.", "The rest of the states lies in shells that aren't named, such as most elements' outer s, or in no orbital, as between the atoms. At the conduction-band bottom it is so large that the named shells are a poor description. Most metals' empty p shells aren't projected on, so their neighbours' counts and shares take in part of that weight."]}, "run_times": {"this_property": ["Our DFT code, r²SCAN+rVV10 single point with density of states (4 atoms, 6×6×6 k-mesh, 11×11×11 k-mesh for the density of states): 12 s on 4 vCPUs (AMD EPYC)."]}}